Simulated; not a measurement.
{"formula": "Nb3B2", "space_group": "P4/mbm", "property": "phonon-limited electrical resistivity", "method": {"name": "Harmonic phonons and their coupling to the electrons by linear response in r²SCAN, without spin–orbit coupling, and then the Boltzmann equation, whose result our own script scales to the converged plasma energy", "program": "dft", "known_error": "In our tests it gave 0.35 to 1.6 times the measured resistivities of 37 compounds, and typically 0.85 times."}, "notes": ["The mesh of phonons stands for a supercell 12 Å wide. The electrons' smearing of 0.4 eV, with which the phonons were calculated, can hide a weak charge-density wave. For the sums over the Fermi surface, the phonons and their coupling were interpolated onto a much denser mesh.", "The resistivity that is given without an axis is the inverse of the conductivity's mean over directions, the mean free path is a mean too, and the plasma energy a root mean square.", "In our tests on 20 superconductors, λ in r²SCAN was typically 1.5 times the value inferred from experiment."], "caution": "Some of these results are doubtful; see the notes after them.", "structure": {"cell": {"a": 6.206, "c": 3.296}, "sites": [["Nb", "2a", 0, 0, 0], ["Nb", "4h", 0.1784, 0.6784, 0.5], ["B", "4g", 0.3946, 0.8946, 0]], "relaxed_in": "r²SCAN", "starting_structure": "a calculated one from the Materials Project"}, "values": {"resistivity_300K_microohm_cm": 8.8, "resistivity_by_axis_300K_microohm_cm": {"a": 11, "c": 6.4}, "resistivity_rise_300K_percent_per_K": 0.43, "resistivity_77K_microohm_cm": 0.62, "resistivity_of_8nm_wire_along_best_of_three_axes_300K_microohm_cm": 18, "current_weighted_mean_free_path_300K_nm": 18, "drude_lifetime_300K_fs": 25, "electronic_thermal_conductivity_by_wiedemann_franz_300K_W_per_m_K": 83, "plasma_energy_eV": 4.7, "plasma_energy_by_axis_eV": {"a": 4.3, "c": 5.5}, "root_mean_square_fermi_speed_1e6_m_per_s": 0.63, "states_of_both_spins_at_fermi_level_per_eV_per_atom": 0.27, "electron_phonon_coupling_lambda": 0.21, "transport_electron_phonon_coupling": 0.2, "phonon_energy_below_which_half_of_the_transport_coupling_lies_meV": 29, "phonon_energy_below_which_half_of_the_resistivity_at_77K_lies_meV": 26}, "measured": ["Measured: resistivity 45 μΩ cm (300 K)."], "ground_state": {"method": "r²SCAN", "program": "dft", "energy_above_hull_meV_per_atom": 0, "magnetic_order": "none"}, "notes_on_the_results": {"notes": ["In μΩ cm, the resistivity is 1207 times the transport coupling, λ_tr, over the square of the plasma energy in eV, times 0.85 for how fully 300 K excites the phonons, and times 0.95 for the rest: the current favours the states that scatter least, and the bands change within kT of the Fermi level. The rise with temperature and the value at 77 K are by Ziman's formula, which at 77 K lay 10 to 80% above the full Boltzmann equation in our tests.", "The wire is a square one along c, the best of three directions at right angles, whose walls scatter every electron diffusely. Wires in other directions may differ: in our two tests on cubic metals, they gave up to 7% more in NiAl, and about twice as much in ReO₃.", "The mean free path isn't scaled to the converged plasma energy, and its convergence with the mesh for the Fermi surface wasn't checked. With an eighth of the points on the mesh for the Fermi surface, the resistivity comes out 5% lower, and changes by up to 6% along single directions, and the wire's differs by 8%. That is usually mostly the coarser mesh's own error, and no error bar. The full mesh's density of states is within 3% of the converged one. The phonons' own mesh wasn't refined. At q = (0, 0, 0.5), q = (0.5, 0, 0) and q = (0.5, 0.5, 0.5) in the reciprocal axes of the cell that is given, where a distortion would double the primitive cell, the phonons are merely interpolated, so an instability there could be missed."]}, "run_times": {"this_property": ["r²SCAN single point, 2 runs (10 atoms): 5 s (72 k-points) and 11 s (640 k-points) on 4 vCPUs (AMD EPYC).", "r²SCAN relaxation (10 atoms, 300 k-points, 3 steps): 10 s on 4 vCPUs (AMD EPYC).", "r²SCAN DFPT electron–phonon coupling with its ground state, Boltzmann resistivity and Eliashberg equations (10 atoms, 324 k-points, 12-point q-mesh, 6,144-point fine k- and q-mesh): 31 min on 60 vCPUs (Intel Xeon).", "Together these used 31 vCPU-hours."]}}